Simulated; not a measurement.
{"formula": "BiSI", "space_group": "P2_1/m", "property": "band gap", "method": {"name": "HSE06, without phonons or spin–orbit coupling, but for the values that name the coupling", "program": "dft", "known_error": "In our tests on 56 compounds of Tl, Pb or Bi, HSE06 without spin–orbit coupling missed the measured gap by 0.5 eV on average, and was usually too wide."}, "notes": ["HSE06's band edges were sought on its k-mesh, at points where the ground state's bands lie at or near their edges, and where its own levels pointed to a narrower gap. So a place that symmetry doesn't fix is usually taken from those bands, and is only rough.", "The change that spin–orbit coupling makes to the gap is from HSE06 made self-consistent with it.", "In our tests on 16 gaps under 4 eV, HSE06 with the coupling was 0.2 eV narrower than measured on average, and it can be 1 eV narrower in an ionic crystal.", "Coordinates of k are in the reciprocal axes of the conventional cell."], "values": {"band_gap_eV": 2.13, "gap_type": "indirect", "valence_top_at": "near k = (0.5, 0.14, 0)", "conduction_bottom_at": "zone-boundary point k = (0, 0, 0.5)", "least_direct_gap_eV": 2.4, "least_direct_gap_at": "zone-boundary point k = (0, 0, 0.5)", "band_gap_with_spin_orbit_eV": 1.32, "least_direct_gap_with_spin_orbit_eV": 1.48}, "measured": ["Measured on BiSI (Pnma): band gap 1.59 eV.", "Measured on BiSI (Pnma): optical gap 1.56 eV (light polarised E parallel to c).", "Measured on BiSI (Pnma): smallest direct gap 1.63 eV (room-temperature photoluminescence peak)."], "structure": {"cell": {"a": 7.41, "b": 4.157, "c": 6.785, "beta": 93.94}, "sites": [["Bi", "2e", 0.2188, 0.25, 0.0166], ["S", "2e", 0.9185, 0.25, 0.7777], ["I", "2e", 0.6149, 0.25, 0.2859]], "relaxed_in": "r²SCAN+rVV10", "starting_structure": "a calculated one from the Open Quantum Materials Database"}, "ground_state": {"method": "r²SCAN+rVV10", "program": "dft", "energy_above_hull_meV_per_atom": 33, "band_gap_eV": 1.79, "band_gap_with_spin_orbit_eV": 1.02, "magnetic_order": "none"}, "notes_on_the_results": {"notes": ["The remaining notes are on the crystal's structure and ground state.", "The crystal lies 33 meV per atom above another structure of this formula, a measured one (COD 1535800) in space group Pnma."]}, "run_times": {"this_property": ["HSE06 single point with band energies, 2 runs (6 atoms): 11 s (24 k-points, bands at 3 k-points) and 20 s (48 k-points, bands at 4 k-points) on 16 vCPUs (Intel Xeon).", "HSE06+SOC single point with band energies (6 atoms, 24 k-points, bands at 3 k-points): 65 s on 16 vCPUs (Intel Xeon).", "Together these used 26 vCPU-minutes."]}}